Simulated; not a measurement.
{"formula": "SmTe3", "space_group": "Cmcm", "property": "orbital make-up of the electronic states", "method": {"name": "r²SCAN+rVV10, with Löwdin's projections of the states", "program": "our DFT code", "known_error": "In our tests on 61 crystals, our DFT code and VASP agreed within 0.05 eV on a centre and 1 point on a share nine times in ten, but another choice of orbitals often changes a share by 10 to 60% of itself, and typically moves a centre by 0.1 eV, or by 0.3 for an early metal's d and 0.7 for a metal's p."}, "notes": ["Our DFT code projects the states on free atoms' orbitals, made orthogonal by Löwdin's method, and our own script averages over energy, so counts and shares are approximate.", "A shell's centre is the mean energy of the middle 80% of its filled states, over all its element's atoms, and its marks are the means around their 10% and 90% points. Its count includes its share of the bonds, so a formally empty shell has one too.", "Energies are from the Fermi level, and states are counted down to −17 eV. A shell may have gaps between its marks, so its centre is a mean and needn't be a level. Weight in a distant band can pull a mark far out, and the centre too.", "Densities of states are of both spins, and are converged to about 5%, except beside narrow peaks and in dips. Those at the Fermi level are averaged over about 0.1 eV, so beside a steep edge they take in its tail.", "The rest of the states lies in shells that aren't named, such as most elements' outer s, or in no orbital, as between the atoms. Most metals' empty p shells aren't projected on, so their neighbours' counts and shares take in part of that weight.", "The d shell of Sm is wide enough to take in part of the neighbours' states, so its weight in the filled states and at the Fermi level can be too high.", "These states are calculated without spin–orbit coupling, which would split Te 5p.", "The remaining notes are on the crystal's structure and ground state.", "Sm is calculated as trivalent, with its 4f electrons held in the core, so their moment and levels are left out. Its PAW file is pslibrary's, regenerated with an added f projector that was set by agreement with VASP.", "The ground state's values with spin–orbit coupling are our DFT code's without it, plus the changes that VASP finds in r²SCAN, since our DFT code can't add it with our PAW files that hold 4f electrons in the core."], "structure": {"cell": {"a": 4.308, "b": 26.011, "c": 4.38}, "sites": [["Sm", "4c", 0, 0.1694, 0.25], ["Te", "4c", 0, 0.2945, 0.25], ["Te", "4c", 0, 0.5719, 0.25], ["Te", "4c", 0, 0.9278, 0.25]], "relaxed_in": "r²SCAN+rVV10", "starting_structure": "a measured one from the Crystallography Open Database"}, "values": {"filled_shells": {"Sm 5d": {"electrons_per_atom": 2.1, "centre_eV": null, "lower_mark_eV": null, "upper_mark_eV": -1.0}, "Te 5s": {"electrons_per_atom": 1.8, "centre_eV": -11.09, "lower_mark_eV": -12.9, "upper_mark_eV": -7.4}, "Te 5p": {"electrons_per_atom": 4.2, "centre_eV": -2.7, "lower_mark_eV": -5.4, "upper_mark_eV": -0.8}}, "states_at_the_fermi_level_per_eV_per_atom": 0.2, "mean_states_per_eV_per_atom_in_ranges_from_the_fermi_level": {"−1.5 to 0 eV": 0.64, "−0.3 to 0 eV": 0.27, "0 to 0.3 eV": 0.19, "0 to 1.5 eV": 0.18}, "shares_at_the_fermi_level_percent": {"Te 5p": 86, "Te 5s": 6, "Sm 5d": 4, "the rest": 3}, "states_at_the_fermi_level_per_eV_per_atom_of_its_element": {"Sm 5d": 0.034, "Te 5s": 0.016, "Te 5p": 0.23}}, "ground_state": {"method": "r²SCAN+rVV10", "program": "our DFT code", "energy_above_hull_meV_per_atom": 0, "magnetic_order_without_4f_moments": "none"}, "notes_on_the_results": {"notes": ["Part of Sm 5d lies far down, among the s bands, which pull its lower mark down to −9.2 eV, and can pull its centre too, which comes out at −2.78 eV, so neither is given as a value.", "Within 1.5 eV of the Fermi level the density of states, per eV and atom and averaged over about 0.1 eV, is highest (1.27) at the lower end of that range. Within 1.5 eV of the Fermi level it is lowest (0.18) at +0.70 eV."]}, "run_times": {"this_property": ["Our DFT code, r²SCAN+rVV10 single point with density of states (8 atoms, 8×8×8 k-mesh, 3,840-point k-mesh for the density of states): 56 s on 16 vCPUs (AMD EPYC)."]}}